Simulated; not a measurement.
{"material": "amorphous W₇₃Ni₂₇", "nominal_atomic_percent": {"Ni": 27.0, "W": 73.0}, "how_its_cells_were_made": "The learned potential PET-MAD-S 1.6 cooled 6 melts of about 100 atoms (starting temperature 2600 to 2800 K) at 20 to 22 K/ps, with its pressure corrected to DFT's, to 45% of their starting temperature, and then to 300 K in a few ps. VASP, in r²SCAN at one k-point, without spin, then relaxed each glass's atoms and volume at 0 K. So fast a quench leaves more disorder than a real glass has, and the composition may really crystallise or unmix.", "cells": 5, "density": {"method": "The volume that VASP's r²SCAN gave after the learned potential's quench.", "known_error": "Against 31 measured amorphous metals it was 3% high on average, and its root-mean-square error in a change was 9%.", "g_per_cm3": 16.9}, "resistivity": {"method": "Calculated by the Kubo–Greenwood formula, in r²SCAN without spin, by our plane-wave PAW DFT code, at 500 eV on a shifted 3×3×3 mesh. The formula's delta function is broadened to a half-width of 0.1 eV at 1/e of its height. The cells' conductivities are averaged over the axes and then over the cells. The structure is VASP's relaxed one, with no thermal motion, so the temperature enters only by the Fermi function. Spin–orbit coupling, localisation beyond the cell, and a real sample's impurities, voids and surfaces are left out.", "known_error": "It narrowly missed our bar on 93 measured amorphous metals with under 40% of Mn, Fe and Co. It was about 10% low on average, and the root-mean-square error of the logarithm was 26% (32% among films), against 53% for one constant. By a split made afterwards, the 71 that are based on transition metals give 21% against 28%, with 83% of clearly different pairs in the right order, where our bar is 85%. All ten that measure over 300 µΩ cm came out at 0.4 to 0.7 of that. Only one of the 93 held nitrogen, and none was a boride or phosphide of an early transition metal.", "numerical_tests": "In tests on other cells, a 4×4×4 mesh moved seven resistivities by −2 to +7%. In PBEsol, 200 atoms moved three glasses' by about 1%, and raised a better conductor's by 19%. Our own sum on VASP's matrix elements agreed within 3% in three cells, in r²SCAN and PBEsol.", "cautions": ["Some of these results are doubtful; see the notes after them."], "at_300_k_microohm_cm": 135.0, "its_standard_error_over_the_cells": 2.0, "by_cell_microohm_cm": {"1": 137.0, "2": 128.0, "3": 135.0, "4": 137.0, "5": 142.0}, "at_other_broadenings_microohm_cm": {"0.05 eV": 138.0, "0.2 eV": 133.0, "0.4 eV": 131.0}, "notes_on_the_results": {"cautions": ["In cell 3, Bragg reflections are stronger than in most of our glasses, and such partial order can lower the resistivity.", "In cells 4 and 5, the program found no broadening at which the conductivity is level at 300 K.", "Among the checked alloys that were calculated at 100 to 200 µΩ cm, one constant did as well as this method (22%), so a small difference from another such alloy may not be real."]}}, "thermal_conductivity": {"method": "The electrons' part is from the same Kubo–Greenwood sums, in r²SCAN without spin, by our plane-wave PAW DFT code. The vibrations' part is by the harmonic theory of Allen and Feldman, in r²SCAN without spin, by our plane-wave PAW DFT code. That relaxed the atoms of cells 1 and 2 again, and found the force constants by perturbation theory, at 500 eV and Γ with the levels smeared by 0.2 eV. They were interpolated to 4×4×4 wavevectors, and the theory's delta function was given a standard deviation of 0.49 meV. The structure is frozen at every temperature. Anharmonicity and the long free paths of sound waves are left out.", "known_error": "It failed our check on 17 totals from laboratories, with a root-mean-square error of the logarithm of 44%, against 42% for a guess from one resistivity for all. Without one paper's three Fe–Sn films, whose values are indirect, those are 27 and 39%. By a split made afterwards, the seven non-magnetic ones, all bulk glasses of Zr or Pd, give 9 and 15%, but are too few to judge by. The electrons' part has the resistivity's error. In five non-magnetic glasses the vibrations' part was 0.4 to 0.8 of what the measured total leaves after the Wiedemann–Franz law. Only room temperature was compared.", "total_at_300_k_w_per_m_k": 5.97, "electrons_part_at_300_k_w_per_m_k": 5.39, "their_lorenz_number_v2_per_k2": 2.43e-08, "vibrations_part_at_300_k_w_per_m_k": 0.57, "total_by_temperature_w_per_m_k": {"100 K": 2.28, "150 K": 3.23, "200 K": 4.15, "250 K": 5.06, "300 K": 5.97, "400 K": 7.78, "500 K": 9.61, "600 K": 11.5}}, "thermopower": {"method": "The same Kubo–Greenwood sums, in r²SCAN without spin, by our plane-wave PAW DFT code.", "known_error": "It isn't converged in the mesh or the broadening, and halving or doubling that flipped its sign in about a third of 270 alloys. In three papers' nine glasses, eight of them based on Ca or Ga, its sign was right, and its root-mean-square error was 4 µV/K, against 6 for guessing zero. It didn't follow their changes with composition.", "at_300_k_microvolt_per_k": 3.2, "its_standard_error_over_the_cells": 1.0, "at_other_broadenings_microvolt_per_k": {"0.05 eV": 4.5, "0.2 eV": 2.0}}, "density_of_states": {"method": "Our sums over the same levels, in r²SCAN without spin, by our plane-wave PAW DFT code, each broadened by exp(−x²/s²) with s = 0.15 eV, and counting both spins.", "known_error": "It wasn't checked against measurements. A measured Sommerfeld coefficient is larger than the bare one, by the electrons' coupling to vibrations and spins.", "at_the_fermi_level_per_ev_and_atom": 0.77, "bare_sommerfeld_coefficient_mj_per_k2_and_mole_of_atoms": 1.8, "by_depth_below_the_fermi_level_per_ev_and_atom": {"0.5 eV": 0.96, "1 eV": 1.13, "1.5 eV": 1.29, "2 eV": 1.39, "2.5 eV": 1.52, "3 eV": 1.64, "3.5 eV": 1.49, "4 eV": 0.95, "4.5 eV": 0.66, "5 eV": 0.8, "5.5 eV": 0.87, "6 eV": 0.4, "6.5 eV": 0.24, "7 eV": 0.11, "7.5 eV": 0.13, "8 eV": 0.09}}, "thermodynamics": {"method": "Our harmonic sums over the modes of cells 1 and 2, in r²SCAN without spin, by our plane-wave PAW DFT code, at constant volume and with no part for electrons or spins.", "known_error": "They weren't checked against measurements. They leave out anharmonicity, expansion, the glass transition and the configurational entropy.", "heat_capacity_j_per_g_k": {"100 K": 0.112, "150 K": 0.137, "200 K": 0.148, "250 K": 0.154, "300 K": 0.158, "400 K": 0.161, "500 K": 0.163, "600 K": 0.164}, "vibrational_entropy_at_300_k_j_per_k_and_mole_of_atoms": 36.0, "zero_point_energy_mev_per_atom": 28.5}, "notes_on_the_results": {"remarks": ["One melt gave no relaxation. The relaxation stalled."]}, "run_times": ["r²SCAN ground state and Kubo–Greenwood sums in our DFT code, 5 runs (100 atoms): 275 to 321 s each on 16 vCPUs (AMD EPYC).", "r²SCAN relaxation, perturbation theory and Allen–Feldman sums in our DFT code, 2 runs (100 atoms): 826 to 911 s each on 16 vCPUs (AMD EPYC)."]}